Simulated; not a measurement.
{"formula": "CaZnMn3Si5O15", "space_group": "P-1", "property": "magnetic ground state among collinear orders", "method": {"name": "r²SCAN+U (U = 1.7 eV on Mn)", "program": "dft", "known_error": "On oxides and halides with a U in our tests, it told rightly whether a magnet has a net moment or is an antiferromagnet in 158 of 184, missed measured ordered moments by 0.3 μB on average, and gave an order to 10 of 11 that really have none. Its competing phases and elements may have used any of our builds. Put on one zero, their energies agreed within 0.13 meV per atom in nine of ten, but about one magnetic run in fifty ended in another state."}, "notes": ["The moments are spins alone, and a site's is that within a sphere whose radius is about 0.4 of its atom's shortest bond.", "A label such as Mn1 counts that element's sites, in the structure's order.", "In our tests on oxides of divalent Mn or Ni, the gap in r²SCAN with a U was mostly too narrow, by up to 1.8 eV."], "caution": "Some of these results are doubtful; see the notes after them.", "structure": {"cell": {"a": 6.716, "b": 7.714, "c": 11.72, "alpha": 105.28, "beta": 92.03, "gamma": 93.36}, "sites": [["Ca", "2i", 0.1294, 0.0451, 0.1959], ["Zn", "2i", 0.3118, 0.3156, 0.4814], ["Mn", "2i", 0.3147, 0.4924, 0.7725], ["Mn", "2i", 0.3733, 0.6827, 0.0573], ["Mn", "2i", 0.4629, 0.8832, 0.3549], ["Si", "2i", 0.0013, 0.2248, 0.6215], ["Si", "2i", 0.1399, 0.269, 0.9726], ["Si", "2i", 0.2068, 0.4592, 0.2437], ["Si", "2i", 0.2597, 0.7415, 0.5892], ["Si", "2i", 0.3502, 0.9262, 0.8465], ["O", "2i", 0.0106, 0.5761, 0.2801], ["O", "2i", 0.0597, 0.7347, 0.5057], ["O", "2i", 0.0788, 0.7422, 0.0857], ["O", "2i", 0.1345, 0.3139, 0.1171], ["O", "2i", 0.1516, 0.9241, 0.3528], ["O", "2i", 0.2019, 0.055, 0.9363], ["O", "2i", 0.2055, 0.8604, 0.7224], ["O", "2i", 0.2392, 0.2023, 0.6221], ["O", "2i", 0.2433, 0.3254, 0.3247], ["O", "2i", 0.3101, 0.3996, 0.9368], ["O", "2i", 0.3184, 0.5477, 0.6001], ["O", "2i", 0.3911, 0.5985, 0.2346], ["O", "2i", 0.3934, 0.7518, 0.8905], ["O", "2i", 0.4485, 0.838, 0.5398], ["O", "2i", 0.4591, 0.9545, 0.1786]], "relaxed_in": "r²SCAN+U (U = 1.7 eV on Mn)", "starting_structure": "a calculated one from the Open Quantum Materials Database"}, "values": {"magnetic_order": "antiferromagnetic", "kind_of_order_is_decided_in_this_method": false, "net_moment_μB_per_formula_unit": 0.0, "site_moments_μB": {"Mn1": [4.24, -4.24], "Mn2": [4.19, -4.19], "Mn3": [4.25, -4.25]}, "list_of_orders": [{"order": "spins opposed in all of the Mn1–Mn2 pairs at 3.27 Å, none of the Mn1–Mn3 pairs at 3.35 Å, all of the Mn3–Mn3 pairs at 3.41 Å and all of the Mn1–Mn2 pairs at 5.34 Å", "energy_meV_per_magnetic_atom": -2.0}, {"order": "spins opposed in all of the Mn1–Mn2 pairs at 3.27 Å, all of the Mn1–Mn3 pairs at 3.35 Å, none of the Mn3–Mn3 pairs at 3.41 Å and all of the Mn1–Mn2 pairs at 5.34 Å", "energy_meV_per_magnetic_atom": -2.0}, {"order": "spins opposed in all of the Mn1–Mn2 pairs at 3.27 Å, all of the Mn1–Mn3 pairs at 3.35 Å, all of the Mn3–Mn3 pairs at 3.41 Å and all of the Mn1–Mn2 pairs at 5.34 Å", "energy_meV_per_magnetic_atom": -2.0}, {"order": "the ground state's order (spins opposed in all of the Mn1–Mn2 pairs at 3.27 Å, all of the Mn1–Mn3 pairs at 3.35 Å, all of the Mn3–Mn3 pairs at 3.41 Å and none of the Mn1–Mn2 pairs at 5.34 Å)", "energy_meV_per_magnetic_atom": -1.8}, {"order": "parallel spins", "energy_meV_per_magnetic_atom": 0}]}, "ground_state": {"method": "r²SCAN+U", "program": "dft", "energy_above_hull_meV_per_atom": 2}, "notes_on_the_results": {"notes": ["By their coarse meshes of k-points, the list's energies can be several meV off.", "The magnetic order is undecided, since the lowest states are too close to rank with confidence. One of them has a net moment of 5.0 μB per formula unit, and the values are for another. Spins are opposed in all of the Mn1–Mn2 pairs at 3.27 Å and in all of the Mn1–Mn3 pairs at 3.35 Å. The spins form alternating (011) layers, 2.8 Å apart.", "This is the lowest state found from 40 collinear starts. The list's distances and energies, per Mn, are from rougher runs with fewer k-points, on the structure relaxed from parallel spins. With the full k-points, and relaxed only where that promised a gain, this state lies 1.8 meV per Mn below parallel spins. Relaxing this order promised next to no gain, so its structure is the one to which the parallel start relaxed. The order that is lowest in the list has no final run to set against this one, so the pattern of the opposed spins is in doubt. The gap depends on the order: in r²SCAN+U and on the same k-points, another state, with a net moment of 5.0 μB per formula unit, has a gap that is 0.08 eV narrower. In the rougher runs, an opposed order at −1.4 meV per Mn has a gap in r²SCAN+U that is 0.32 eV wider than parallel spins'. The list leaves out further states, from −1.9 up."]}}